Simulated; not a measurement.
{"formula": "Tl3AsS4", "space_group": "Pnma", "property": "the band gap in LAK, TASK, mTASK or HLE17, semilocal stand-ins for a hybrid", "method": {"name": "a meta-GGA made for gaps, starting from the crystal as relaxed in r²SCAN+rVV10", "program": "VASP 6.6.1", "settings": {"functional": "TASK"}, "run_in": "TASK", "in_general": "Each meta-GGA is self-consistent on the ground state's structure and magnetic order, without spin–orbit coupling. Against measured gaps, our mean signed errors for s–p semiconductors and for insulators over 4.5 eV were: TASK +0.1 and −0.5 eV, mTASK +0.4 and +0.5, LAK −0.2 and −2.4, HLE17 −0.3 and −1.7, and r²SCAN −0.6 and −2.5. All were low for oxides with empty d shells, and TASK averaged −0.7 in oxides and fluorides. VASP gives the levels, and our own scripts find the band edges. Any check in GPAW calls Libxc through a wrapper of our own for LAK and HLE17, and makes some of its PAW files afresh.", "caveats": ["With Tl, Pb or Bi, TASK's gaps lay 0.9 eV over the measured ones on average in our 15 tests, partly for want of spin–orbit coupling."]}, "notes": ["With Tl, Pb or Bi, TASK's gaps lay 0.9 eV over the measured ones on average in our 15 tests, partly for want of spin–orbit coupling."], "structure": {"cell": {"a": 8.889, "b": 10.781, "c": 9.083}, "sites": [["Tl", "4c", 0.1121, 0.25, 0.1098], ["Tl", "8d", 0.0633, 0.5485, 0.3045], ["As", "4c", 0.2187, 0.25, 0.5271], ["S", "4c", 0.1936, 0.25, 0.7674], ["S", "4c", 0.494, 0.25, 0.0674], ["S", "8d", 0.1565, 0.5854, 0.9644]], "relaxed_in": "r²SCAN+rVV10", "starting_structure": "a measured one from the Crystallography Open Database"}, "values": {"band_gap_in_TASK_in_eV": 2.32, "excess_of_the_least_direct_gap_over_the_band_gap_in_TASK_in_eV": 0.05}, "notes_on_the_results": {"notes": ["Band gap in TASK, by VASP, on the structure that r²SCAN+rVV10 gave: 2.32 eV, indirect, from the zone-boundary point k = (0, 0, 0.5) to a point near k = (0.25, 0, 0). The least direct gap is 2.37 eV, at a point near k = (0, 0, 0.17). Here k is in the reciprocal axes of the conventional cell.", "Band gap in r²SCAN+rVV10 itself, by our DFT code in the ground state: 1.69 eV, indirect, from the zone-boundary point k = (0, 0, 0.5) to a point near k = (0, 0, 0.17)."]}, "run_times": {"this_calculation": ["VASP, TASK ground state and band-edge search (32 atoms, 3×3×3 k-mesh): 37 min on 16 vCPUs (AMD EPYC)."]}}